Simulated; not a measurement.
{"formula": "CuAsO2", "space_group": "C2", "property": "dielectric response", "method": {"name": "r²SCAN perturbation theory, at 0 K", "program": "dft", "known_error": "In our tests against measurements, in r²SCAN, electronic permittivities under 5, in transition metals' compounds, were typically 10% off (4 crystals), and static ones under 20 were 4% off (85, mostly measured at room temperature)."}, "notes": ["Our six compounds of Cu had electronic permittivities 15 to 38% too high.", "The indices and the reflectance, at normal incidence, hold well below the gap and above the vibrations, and the polarisability is by Clausius and Mossotti's relation. A single permittivity is a mean over directions, and the single index and the reflectance follow from the mean electronic permittivity. The principal indices are listed lowest first, and the birefringence is their spread.", "Tensors have x along a and y in the plane of a and b, and a Born tensor is that of the atom at its site's listed position, with a row for each direction of the field. An element's sites are numbered in the structure's order.", "The listed frequencies are harmonic, at Γ and transverse, with each degenerate set given once. Stability away from Γ wasn't calculated.", "The static permittivity is for a cell that keeps its shape, so it leaves out any part from a piezoelectric strain.", "The remaining notes are on the crystal's structure and ground state.", "r²SCAN binds monovalent Cu in oxides too weakly against divalent Cu and the metal, by about 0.1 eV for each Cu atom in our test against measurement. So it makes Cu₂O unstable against CuO and Cu, though the real one is stable.", "r²SCAN puts Cu's and Ag's filled d levels too high, so such a compound's gap is typically 0.8 to 1.5 eV too narrow, and can close."], "values": {"static_permittivity": 8.12, "electronic_permittivity": 4.7, "ionic_permittivity": 3.41, "refractive_index": 2.17, "principal_refractive_indices": [2.047, 2.206, 2.248], "birefringence": 0.201, "reflectance_below_the_gap": 0.136, "electronic_polarisability_Å3_per_formula_unit": 7.74, "static_permittivity_tensor": [[7.13, 0, 0.44], [0, 8.75, 0], [0.44, 0, 8.46]], "electronic_permittivity_tensor": [[4.99, 0, 0.09], [0, 4.19, 0], [0.09, 0, 4.93]], "born_charges_e": [{"site": "Cu", "mean": 0.92, "tensor": [[0.66, 0.29, -0.18], [0.08, 1.08, 0.01], [-0.07, -0.04, 1.01]]}, {"site": "As", "mean": 3.12, "tensor": [[2.82, 0.49, 0.12], [0.1, 3.0, -0.21], [-0.04, 0.6, 3.53]]}, {"site": "O1", "mean": -1.8, "tensor": [[-1.92, -0.47, 0.32], [-0.68, -1.39, 0.03], [0.6, 0.08, -2.1]]}, {"site": "O2", "mean": -2.23, "tensor": [[-1.56, -0.84, -0.25], [-1.01, -2.69, -1.24], [-0.49, -1.2, -2.43]]}], "infrared_active_frequencies_cm-1": [98, 110, 120, 122, 142, 170, 197, 223, 233, 251, 293, 330, 363, 417, 426, 435, 499, 551, 631, 763, 772], "permittivity_that_each_adds": [0.01, 0.01, 0.15, 0.07, 0.21, 0.06, 0.0, 0.07, 0.25, 0.11, 0.07, 0.17, 0.35, 0.01, 0.38, 0.37, 0.07, 0.45, 0.42, 0.18, 0.02], "other_optical_frequencies_cm-1": [], "highest_polar_longitudinal_frequency_cm-1": 807}, "structure": {"cell": {"a": 8.594, "b": 4.775, "c": 6.131, "beta": 111.03}, "sites": [["Cu", "4c", 0.1318, 0, 0.3233], ["As", "4c", 0.1462, 0.9941, 0.8204], ["O", "4c", 0.2426, 0.3825, 0.3442], ["O", "4c", 0.2411, 0.3423, 0.8921]], "relaxed_in": "r²SCAN", "starting_structure": "a calculated one from the Alexandria database"}, "ground_state": {"method": "r²SCAN", "program": "dft", "energy_above_hull_meV_per_atom": 73, "magnetic_order": "none"}, "notes_on_the_results": {"notes": ["Of the 3.41 that the ions add to the mean permittivity, 0.45 comes from the vibration at 551 cm⁻¹ (kinetic energy 94% O), 0.42 from that at 631 cm⁻¹ (88% O and 12% As) and 0.38 from that at 426 cm⁻¹ (82% O and 11% As). The lowest vibration that adds 0.1 or more is at 120 cm⁻¹ (66% Cu, 21% As and 13% O), and adds 0.15. The polar vibrations' mean frequency, weighted by what each adds and taken over inverse squares, is 268 cm⁻¹.", "The lowest optical vibration's kinetic energy is 47% Cu, 34% As and 19% O, and the highest one's 85% O and 15% As."]}, "run_times": {"this_property": ["r²SCAN DFPT Γ-point phonons, permittivity and Born charges with their ground state (8 atoms, 144 k-points, further k-points of its own for the field's response): 47 s on 16 vCPUs (Intel Xeon)."]}}